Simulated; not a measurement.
{"material": "amorphous B₂₆Si₂₆Al₂₅Ba₂₃ oxide", "family": "silicate glasses and oxynitrides", "design": {"base": "Si", "second": "B", "second_percent": 26, "third": "Al", "third_percent": 25, "fourth": "Ba", "fourth_percent": 23, "nitrogen": 0}, "nominal_atomic_percent": {"Al": 9.94, "B": 10.34, "Ba": 9.15, "O": 60.24, "Si": 10.34}, "method": "One cell of this glass, which learned potentials quenched from the melt and DFT then relaxed. One cell's values scatter about the glass's. Springs kept the hot anions from pairing. So fast a quench leaves more disorder than a real glass has, and the composition may really crystallise or unmix. VASP then calculated the cells in r²SCAN+rVV10 at one k-point, without spin. A cell counts as relaxed if no force is over 0.15 eV/Å. A learned potential proposes how the ions follow a strain or a field, and directions in which it slides are pinned. That can leave one cell's modulus a fifth too high. The moduli are Voigt's averages, an upper bound. Neighbours are counted within 1.32 times the cation's usual distance to its three nearest anions, and their means are over the cations. The mean bond length averages each kind of bond's median. The formation energy is from the elements' crystals and molecules, whose runs had their own cutoff and k-meshes, with no correction. The electrons' responses are plain r²SCAN's. The spectrum is of independent electrons on a finer mesh, with the empty bands raised by HSE06's shift. Tauc's line is fitted where α is 30,000 to 200,000 per cm, and no gap is given where it ends well below the cells' lowest transitions. The index is at 633 nm, from ε∞ in a finite field, with that spectrum's dispersion.", "check_against_measurements": {"summary": "Against measurements on dense films and bulk glasses of oxides and oxynitrides, this method's mean error, and its root-mean-square error in a change, were: density 1% low and 5% (45 cases); Young's modulus 18% low and 21% (29 cases); index 1% high and 3% (34 cases); dielectric constant κ 3% low and 37% (76 cases); Tauc gap 13% low and 23% (31 cases, and 1 with no value). Over amorphous materials of all sorts, they were 1% high and 2% for 50 bond lengths, and 1% high and 13% for 53 coordination numbers. No formation energy or thermal conductivity was compared.", "properties": {"density": {"bar": "met", "least_change_taken_as_resolved": "12%"}, "Young's modulus": {"bar": "missed, with an error in a change of 21% (23% among films), against a bar of 11% and 64% for predicting no change", "least_change_taken_as_resolved": "26%"}, "refractive index": {"bar": "missed, with an error in a change of 4.1% among films, against a bar of 3.5% and 19% for predicting no change", "least_change_taken_as_resolved": "7%"}, "dielectric constant κ": {"bar": "missed, with an error in a change of 37% (45% among films), against a bar of 15% and 90% for predicting no change", "least_change_taken_as_resolved": "57%"}, "Tauc gap": {"bar": "missed, with an error in a change of 23%, against a bar of 9% and 39% for predicting no change", "least_change_taken_as_resolved": "26%"}, "mean bond length": {"bar": "missed, with an error in a change of 2.7% among films, against a bar of 2% and 22% for predicting no change", "least_change_taken_as_resolved": "4%"}, "mean coordination number": {"bar": "missed, with an error in a change of 13% (15% among films), against a bar of 10% and 69% for predicting no change", "least_change_taken_as_resolved": "17%"}}}, "atoms_in_the_cell": {"Al": 10, "B": 10, "Ba": 9, "O": 59, "Si": 10}, "density_g_per_cm3": 3.598, "youngs_modulus_gpa": 61.148, "mean_coordination": 5.051, "mean_bond_length_angstrom": 2.16, "formation_energy_ev_per_atom": -3.057, "bulk_modulus_gpa": 59.005, "shear_modulus_gpa": 23.035, "failures": [], "structure_from_the_learned_potential": {"cubic_cell_side_angstrom": 10.952, "positions_angstrom": {"Al": [[3.638, 0.434, 10.178], [5.349, 3.209, 8.95], [7.916, 10.498, 2.893], [10.506, 5.437, 4.34], [6.048, 2.461, 3.287], [2.92, 8.503, 0.787], [8.135, 9.061, 6.457], [6.329, 1.224, 0.094], [1.633, 7.527, 3.559], [2.961, 1.78, 2.774]], "B": [[1.429, 6.355, 10.438], [3.786, 6.549, 9.959], [3.073, 10.084, 7.779], [2.383, 5.402, 3.744], [7.682, 4.978, 3.196], [1.805, 2.279, 0.338], [8.344, 0.919, 9.645], [10.762, 6.791, 7.055], [8.586, 7.316, 8.201], [9.341, 9.862, 0.85]], "Ba": [[9.759, 6.697, 1.113], [5.529, 7.651, 3.862], [6.246, 8.781, 9.914], [0.451, 3.55, 8.959], [10.94, 0.706, 5.972], [9.582, 2.591, 2.024], [0.397, 9.75, 9.443], [4.658, 4.583, 1.342], [3.966, 1.722, 6.238]], "O": [[6.789, 5.864, 2.69], [7.422, 6.54, 8.301], [6.185, 1.591, 4.849], [6.382, 4.216, 9.954], [1.523, 0.639, 2.134], [6.266, 10.074, 2.816], [1.499, 7.51, 0.208], [7.342, 3.679, 3.46], [3.247, 6.329, 3.257], [5.414, 5.895, 6.537], [8.564, 8.932, 3.388], [10.746, 7.559, 3.805], [3.254, 8.703, 7.54], [2.223, 1.535, 10.18], [7.717, 4.764, 6.309], [4.012, 0.379, 3.003], [7.24, 0.131, 9.859], [6.323, 2.766, 7.557], [2.772, 2.698, 1.255], [1.977, 10.695, 7.28], [8.782, 8.896, 0.123], [4.387, 2.958, 3.258], [0.542, 2.744, 0.385], [4.078, 4.035, 8.031], [8.608, 3.727, 8.49], [9.044, 5.338, 3.369], [2.742, 9.89, 10.686], [10.762, 5.994, 5.991], [4.961, 1.906, 10.023], [0.813, 7.691, 7.383], [2.014, 1.968, 4.32], [8.435, 2.13, 6.261], [4.272, 8.871, 1.933], [2.257, 8.041, 5.118], [8.711, 10.944, 1.415], [4.642, 6.461, 8.891], [1.438, 2.905, 6.6], [8.786, 4.531, 0.18], [2.863, 6.189, 6.933], [9.75, 6.677, 7.997], [10.947, 10.14, 3.71], [2.644, 5.778, 9.941], [4.145, 7.302, 0.047], [1.793, 8.833, 2.362], [6.541, 1.835, 1.723], [8.427, 8.668, 8.156], [1.084, 5.724, 3.321], [2.568, 4.469, 4.698], [0.288, 5.763, 10.156], [7.378, 7.507, 5.913], [9.73, 9.163, 5.758], [7.328, 10.572, 6.219], [4.041, 10.761, 8.487], [10.918, 3.678, 4.489], [5.066, 10.883, 0.504], [10.742, 9.791, 1.088], [8.51, 0.699, 4.1], [9.502, 0.755, 9.042], [7.962, 2.161, 10.394]], "Si": [[2.299, 7.699, 6.672], [7.955, 3.789, 10.035], [7.764, 3.341, 7.134], [9.957, 8.902, 4.179], [0.853, 10.194, 2.291], [7.566, 0.994, 5.391], [7.003, 6.157, 6.745], [1.441, 3.308, 5.051], [4.853, 10.364, 2.075], [4.192, 5.579, 7.587]]}}, "structure_relaxed_by_dft": {"cubic_cell_side_angstrom": 10.942, "positions_angstrom": {"Al": [[3.634, 0.439, 10.171], [5.343, 3.202, 8.938], [7.906, 10.489, 2.89], [10.486, 5.439, 4.333], [6.036, 2.465, 3.294], [2.911, 8.491, 0.78], [8.136, 9.057, 6.461], [6.322, 1.221, 0.1], [1.639, 7.511, 3.532], [2.952, 1.775, 2.785]], "B": [[1.417, 6.327, 10.424], [3.771, 6.525, 9.954], [3.083, 10.075, 7.786], [2.366, 5.38, 3.715], [7.658, 5.006, 3.175], [1.814, 2.295, 0.355], [8.34, 0.915, 9.639], [10.77, 6.784, 7.046], [8.593, 7.314, 8.208], [9.319, 9.848, 0.833]], "Ba": [[9.759, 6.69, 1.128], [5.505, 7.645, 3.885], [6.211, 8.771, 9.887], [0.433, 3.511, 8.956], [10.938, 0.694, 5.994], [9.57, 2.592, 2.031], [0.359, 9.673, 9.423], [4.674, 4.566, 1.337], [3.955, 1.728, 6.204]], "O": [[6.783, 5.908, 2.653], [7.419, 6.539, 8.308], [6.193, 1.601, 4.85], [6.374, 4.219, 9.94], [1.521, 0.648, 2.112], [6.256, 10.064, 2.823], [1.497, 7.493, 0.197], [7.293, 3.712, 3.438], [3.23, 6.321, 3.231], [5.424, 5.884, 6.534], [8.561, 8.926, 3.379], [10.745, 7.55, 3.804], [3.295, 8.704, 7.492], [2.23, 1.554, 10.182], [7.735, 4.763, 6.306], [3.988, 0.363, 3.022], [7.233, 0.128, 9.855], [6.33, 2.767, 7.553], [2.792, 2.705, 1.273], [1.96, 10.672, 7.322], [8.776, 8.874, 0.101], [4.371, 2.943, 3.294], [0.554, 2.782, 0.414], [4.073, 4.025, 8.018], [8.612, 3.726, 8.498], [9.022, 5.348, 3.372], [2.735, 9.876, 10.659], [10.769, 5.992, 5.977], [4.961, 1.902, 10.015], [0.838, 7.688, 7.371], [1.985, 1.955, 4.313], [8.452, 2.134, 6.259], [4.258, 8.858, 1.932], [2.267, 8.046, 5.088], [8.683, 10.926, 1.402], [4.626, 6.457, 8.88], [1.437, 2.899, 6.597], [8.771, 4.527, 0.206], [2.874, 6.185, 6.896], [9.753, 6.674, 7.986], [10.939, 10.136, 3.701], [2.638, 5.739, 9.938], [4.128, 7.282, 0.055], [1.783, 8.824, 2.339], [6.521, 1.834, 1.732], [8.437, 8.668, 8.157], [1.065, 5.706, 3.289], [2.545, 4.458, 4.683], [0.274, 5.742, 10.141], [7.381, 7.506, 5.916], [9.731, 9.147, 5.757], [7.339, 10.572, 6.221], [4.056, 10.752, 8.488], [10.889, 3.679, 4.487], [5.049, 10.88, 0.514], [10.723, 9.788, 1.075], [8.513, 0.698, 4.094], [9.505, 0.757, 9.038], [7.948, 2.158, 10.392]], "Si": [[2.318, 7.7, 6.643], [7.948, 3.789, 10.039], [7.775, 3.343, 7.134], [9.954, 8.895, 4.174], [0.848, 10.19, 2.275], [7.575, 1.004, 5.389], [7.013, 6.152, 6.748], [1.42, 3.299, 5.046], [4.84, 10.352, 2.084], [4.19, 5.569, 7.569]]}}, "run_times": ["melt and quench on the learned potential PET-MAD-S 1.6 (with VASP's single points, to correct its pressure), 6 runs (98 to 101 atoms): 8,030 to 15,821 s each on 4 vCPUs (AMD EPYC).", "r²SCAN+rVV10 relaxation in VASP, 6 runs (98 to 101 atoms): 317 to 1,574 s each on 16 vCPUs (AMD EPYC).", "r²SCAN response to a field in VASP, 4 runs (98 to 101 atoms): 1,480 to 4,605 s each on 16 vCPUs (AMD EPYC).", "r²SCAN+rVV10 force constants in VASP, 4 runs (98 to 101 atoms): 437 to 601 s each on 16 vCPUs (AMD EPYC).", "r²SCAN+rVV10 elastic constants in VASP, 6 runs (98 to 101 atoms): 736 to 1,916 s each on 16 vCPUs (AMD EPYC, Intel Xeon).", "HSE06 levels in VASP, 4 runs (98 to 101 atoms): 160 to 342 s each on 16 vCPUs (AMD EPYC, Intel Xeon).", "r²SCAN optical spectrum in VASP, 4 runs (98 to 101 atoms): 662 to 1,482 s each on 16 vCPUs (AMD EPYC)."]}